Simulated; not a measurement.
{"material": "amorphous P₂Si₂O₉ on GaN", "family": "amorphous insulators on GaN and silicon carbide", "design": {"channel": "GaN", "host": "P", "guest": "Si", "share": 0.5, "nitrogen": 0}, "what": "one periodic stack of amorphous P₂Si₂O₉ and GaN(0001), with two interfaces", "formula": "Ga120H18N120O90P18Si18", "method": "Quenched from the melt with the learned potential PET-MAD, and partly relaxed in r²SCAN with the channel's inner planes held. The barriers use this stack's line-up, HSE06 edges for the channel, and dielectric-dependent PBE0 edges for the vibrating glass. The channel is two mirrored halves, whose backs are capped with hydrogen and face each other across a gap.", "check_against_measurements": {"summary": "Barriers for holes were compared with 18 photoemission values from three groups, mostly of simple oxides on GaN. A change of insulator within one group's values was 0.63 eV off, against 1.03 eV for predicting no change, but among the metal oxides alone it was hardly better than predicting no change. Barriers for electrons failed the same check (1.6 eV off, no better than no change), and oxynitrides, the interface's own dipole and the other properties are unchecked.", "properties": {"barrier for holes": {"bar": "missed, with an error in a change of 0.63 eV, where 0.5 was allowed and predicting no change gives 1.03", "least_change_taken_as_resolved": "0.65 eV"}}, "failed": {"barrier for electrons": "an error in a change of 1.63 eV, against a bar of 0.50 and 1.60 for predicting no change"}}, "known_limit": "Against 12 measured cases on GaN and SiC, ten of this method's conduction edges were within about 0.8 eV, as often high as low. MgO's was about 3 eV too low, and that of an oxide of Al and Ti 1.5 eV too high. So a change in the barrier for electrons between insulators was no better than predicting none.", "caveats": ["By our own rule, a cell is partly crystallised if its cations' strongest Bragg peak is over half a perfect crystal's. Glassy ones have 0.15 to 0.4 of it, and some lie between.", "The hybrid's gaps of these glasses can miss those of real films by about 2 eV either way. Silica's is 9.9 eV against a measured 8.9 (Afanas'ev and Stesmans, 2000), and MgO's barriers on GaN are 2.3 eV for holes and 0.1 for electrons, against a measured 1.2 and 2.8 (Supardan and colleagues, 2019)."], "against_photoemission": "This very pair wasn't compared. In the check's SiO₂ on GaN, the barrier for holes is within 0.1 eV of the median of 2 series of measurements (whose values span 1.2 eV). This design may miss by another amount.", "quench_ps": 13.8, "partly_crystallised": false, "strongest_bragg_peak_of_the_cations": 0.256, "barriers_ev": {"electrons": 3.327, "holes": 2.728}, "r2scan_gap_at_one_k_point_ev": 2.25, "largest_force_left_ev_angstrom": 0.199, "structure_from_learned_potential": {"lattice_angstrom": [[9.567, 5.524, 0.0], [-9.567, 5.524, 0.0], [0.0, 0.0, 46.926]], "sites_fractional": [["Ga", 0.0008, 0.4982, 0.6012], ["Ga", 0.1644, 0.8347, 0.5943], ["Ga", 0.0062, 0.9998, 0.5963], ["Ga", 0.1651, 0.3268, 0.6004], ["Ga", 0.321, 0.652, 0.5955], ["Ga", 0.3359, 0.1739, 0.5983], ["Ga", 0.5037, 0.4998, 0.6011], ["Ga", 0.6661, 0.8282, 0.5956], ["Ga", 0.501, 0.9957, 0.5997], ["Ga", 0.6684, 0.3359, 0.5986], ["Ga", 0.8331, 0.6645, 0.5961], ["Ga", 0.8325, 0.1622, 0.5982], ["N", 0.1612, 0.6673, 0.5837], ["N", 0.336, 0.0013, 0.5869], ["N", 0.1689, 0.1659, 0.5826], ["N", 0.3347, 0.492, 0.5848], ["N", 0.4924, 0.8252, 0.5848], ["N", 0.5058, 0.338, 0.5841], ["N", 0.6658, 0.6632, 0.5837], ["N", 0.8364, 0.9978, 0.5839], ["N", 0.6649, 0.1644, 0.5853], ["N", 0.8359, 0.4994, 0.5841], ["N", 0.9983, 0.8286, 0.5821], ["N", 0.9986, 0.3307, 0.5862], ["Ga", 0.1648, 0.6658, 0.5421], ["Ga", 0.3347, 0.0016, 0.5431], ["Ga", 0.1674, 0.1674, 0.5423], ["Ga", 0.334, 0.4973, 0.5432], ["Ga", 0.4986, 0.8324, 0.5427], ["Ga", 0.5015, 0.3351, 0.5431], ["Ga", 0.6657, 0.665, 0.5425], ["Ga", 0.8345, 0.0004, 0.5424], ["Ga", 0.6667, 0.1672, 0.5433], ["Ga", 0.8339, 0.4996, 0.5429], ["Ga", 0.9991, 0.8326, 0.5413], ["Ga", 0.0005, 0.3333, 0.5439], ["N", 0.0, 0.5, 0.5289], ["N", 0.1667, 0.8333, 0.5289], ["N", 0.0, 0.0, 0.5289], ["N", 0.1667, 0.3333, 0.5289], ["N", 0.3333, 0.6667, 0.5289], ["N", 0.3333, 0.1667, 0.5289], ["N", 0.5, 0.5, 0.5289], ["N", 0.6667, 0.8333, 0.5289], ["N", 0.5, 0.0, 0.5289], ["N", 0.6667, 0.3333, 0.5289], ["N", 0.8333, 0.6667, 0.5289], ["N", 0.8333, 0.1667, 0.5289], ["Ga", 0.0, 0.5, 0.4872], ["Ga", 0.1667, 0.8333, 0.4872], ["Ga", 0.0, 0.0, 0.4872], ["Ga", 0.1667, 0.3333, 0.4872], ["Ga", 0.3333, 0.6667, 0.4872], ["Ga", 0.3333, 0.1667, 0.4872], ["Ga", 0.5, 0.5, 0.4872], ["Ga", 0.6667, 0.8333, 0.4872], ["Ga", 0.5, 0.0, 0.4872], ["Ga", 0.6667, 0.3333, 0.4872], ["Ga", 0.8333, 0.6667, 0.4872], ["Ga", 0.8333, 0.1667, 0.4872], ["N", 0.1667, 0.6667, 0.4736], ["N", 0.3333, 1.0, 0.4736], ["N", 0.1667, 0.1667, 0.4736], ["N", 0.3333, 0.5, 0.4736], ["N", 0.5, 0.8333, 0.4736], ["N", 0.5, 0.3333, 0.4736], ["N", 0.6667, 0.6667, 0.4736], ["N", 0.8333, 1.0, 0.4736], ["N", 0.6667, 0.1667, 0.4736], ["N", 0.8333, 0.5, 0.4736], ["N", 0.0, 0.8333, 0.4736], ["N", 1.0, 0.3333, 0.4736], ["Ga", 0.1667, 0.6667, 0.4319], ["Ga", 0.3333, 1.0, 0.4319], ["Ga", 0.1667, 0.1667, 0.4319], ["Ga", 0.3333, 0.5, 0.4319], ["Ga", 0.5, 0.8333, 0.4319], ["Ga", 0.5, 0.3333, 0.4319], ["Ga", 0.6667, 0.6667, 0.4319], ["Ga", 0.8333, 1.0, 0.4319], ["Ga", 0.6667, 0.1667, 0.4319], ["Ga", 0.8333, 0.5, 0.4319], ["Ga", 0.0, 0.8333, 0.4319], ["Ga", 1.0, 0.3333, 0.4319], ["N", 0.0, 0.5, 0.4182], ["N", 0.1667, 0.8333, 0.4182], ["N", 0.0, 0.0, 0.4182], ["N", 0.1667, 0.3333, 0.4182], ["N", 0.3333, 0.6667, 0.4182], ["N", 0.3333, 0.1667, 0.4182], ["N", 0.5, 0.5, 0.4182], ["N", 0.6667, 0.8333, 0.4182], ["N", 0.5, 0.0, 0.4182], ["N", 0.6667, 0.3333, 0.4182], ["N", 0.8333, 0.6667, 0.4182], ["N", 0.8333, 0.1667, 0.4182], ["Ga", 0.0, 0.5, 0.3765], ["Ga", 0.1667, 0.8333, 0.3765], ["Ga", 0.0, 0.0, 0.3765], ["Ga", 0.1667, 0.3333, 0.3765], ["Ga", 0.3333, 0.6667, 0.3765], ["Ga", 0.3333, 0.1667, 0.3765], ["Ga", 0.5, 0.5, 0.3765], ["Ga", 0.6667, 0.8333, 0.3765], ["Ga", 0.5, 0.0, 0.3765], ["Ga", 0.6667, 0.3333, 0.3765], ["Ga", 0.8333, 0.6667, 0.3765], ["Ga", 0.8333, 0.1667, 0.3765], ["N", 0.1667, 0.6667, 0.3629], ["N", 0.3333, 1.0, 0.3629], ["N", 0.1667, 0.1667, 0.3629], ["N", 0.3333, 0.5, 0.3629], ["N", 0.5, 0.8333, 0.3629], ["N", 0.5, 0.3333, 0.3629], ["N", 0.6667, 0.6667, 0.3629], ["N", 0.8333, 1.0, 0.3629], ["N", 0.6667, 0.1667, 0.3629], ["N", 0.8333, 0.5, 0.3629], ["N", 0.0, 0.8333, 0.3629], ["N", 1.0, 0.3333, 0.3629], ["H", 0.3333, 1.0, 0.3412], ["H", 0.1667, 0.1667, 0.3412], ["H", 0.3333, 0.5, 0.3412], ["H", 0.5, 0.8333, 0.3412], ["H", 0.6667, 0.6667, 0.3412], ["H", 0.6667, 0.1667, 0.3412], ["H", 0.8333, 0.5, 0.3412], ["H", 0.0, 0.8333, 0.3412], ["H", 1.0, 0.3333, 0.3412], ["Ga", 0.9897, 0.4863, 0.992], ["Ga", 0.1657, 0.8315, 0.0011], ["Ga", 0.0022, 0.9998, 0.0041], ["Ga", 0.1777, 0.3328, 0.9994], ["Ga", 0.3363, 0.6679, 0.0016], ["Ga", 0.339, 0.1679, 0.0005], ["Ga", 0.5076, 0.5027, 0.9994], ["Ga", 0.6686, 0.833, 0.0027], ["Ga", 0.5029, 0.0033, 0.0009], ["Ga", 0.6647, 0.3327, 0.0037], ["Ga", 0.8356, 0.6696, 0.0012], ["Ga", 0.8359, 0.1662, 0.9978], ["N", 0.1608, 0.6596, 0.0109], ["N", 0.3355, 0.9985, 0.0141], ["N", 0.1715, 0.1682, 0.0147], ["N", 0.3382, 0.5012, 0.0133], ["N", 0.5018, 0.8364, 0.0143], ["N", 0.4959, 0.3342, 0.0156], ["N", 0.6686, 0.6687, 0.0152], ["N", 0.8357, 0.0022, 0.0144], ["N", 0.6721, 0.1644, 0.0141], ["N", 0.8368, 0.5012, 0.0134], ["N", 0.0019, 0.8324, 0.0155], ["N", 0.0068, 0.3322, 0.0098], ["Ga", 0.1642, 0.6644, 0.054], ["Ga", 0.3336, 0.0001, 0.0554], ["Ga", 0.1683, 0.1679, 0.0558], ["Ga", 0.3345, 0.4996, 0.055], ["Ga", 0.5002, 0.834, 0.0557], ["Ga", 0.4987, 0.3336, 0.0561], ["Ga", 0.6668, 0.6662, 0.0559], ["Ga", 0.8336, 0.001, 0.0557], ["Ga", 0.6678, 0.1657, 0.0555], ["Ga", 0.8355, 0.501, 0.0548], ["Ga", 0.9999, 0.8325, 0.0562], ["Ga", 0.001, 0.3341, 0.0535], ["N", 0.0, 0.5, 0.069], ["N", 0.1667, 0.8333, 0.069], ["N", 0.0, 0.0, 0.069], ["N", 0.1667, 0.3333, 0.069], ["N", 0.3333, 0.6667, 0.069], ["N", 0.3333, 0.1667, 0.069], ["N", 0.5, 0.5, 0.069], ["N", 0.6667, 0.8333, 0.069], ["N", 0.5, 0.0, 0.069], ["N", 0.6667, 0.3333, 0.069], ["N", 0.8333, 0.6667, 0.069], ["N", 0.8333, 0.1667, 0.069], ["Ga", 0.0, 0.5, 0.1107], ["Ga", 0.1667, 0.8333, 0.1107], ["Ga", 0.0, 0.0, 0.1107], ["Ga", 0.1667, 0.3333, 0.1107], ["Ga", 0.3333, 0.6667, 0.1107], ["Ga", 0.3333, 0.1667, 0.1107], ["Ga", 0.5, 0.5, 0.1107], ["Ga", 0.6667, 0.8333, 0.1107], ["Ga", 0.5, 0.0, 0.1107], ["Ga", 0.6667, 0.3333, 0.1107], ["Ga", 0.8333, 0.6667, 0.1107], ["Ga", 0.8333, 0.1667, 0.1107], ["N", 0.1667, 0.6667, 0.1243], ["N", 0.3333, 1.0, 0.1243], ["N", 0.1667, 0.1667, 0.1243], ["N", 0.3333, 0.5, 0.1243], ["N", 0.5, 0.8333, 0.1243], ["N", 0.5, 0.3333, 0.1243], ["N", 0.6667, 0.6667, 0.1243], ["N", 0.8333, 1.0, 0.1243], ["N", 0.6667, 0.1667, 0.1243], ["N", 0.8333, 0.5, 0.1243], ["N", 0.0, 0.8333, 0.1243], ["N", 1.0, 0.3333, 0.1243], ["Ga", 0.1667, 0.6667, 0.166], ["Ga", 0.3333, 1.0, 0.166], ["Ga", 0.1667, 0.1667, 0.166], ["Ga", 0.3333, 0.5, 0.166], ["Ga", 0.5, 0.8333, 0.166], ["Ga", 0.5, 0.3333, 0.166], ["Ga", 0.6667, 0.6667, 0.166], ["Ga", 0.8333, 1.0, 0.166], ["Ga", 0.6667, 0.1667, 0.166], ["Ga", 0.8333, 0.5, 0.166], ["Ga", 0.0, 0.8333, 0.166], ["Ga", 1.0, 0.3333, 0.166], ["N", 0.0, 0.5, 0.1797], ["N", 0.1667, 0.8333, 0.1797], ["N", 0.0, 0.0, 0.1797], ["N", 0.1667, 0.3333, 0.1797], ["N", 0.3333, 0.6667, 0.1797], ["N", 0.3333, 0.1667, 0.1797], ["N", 0.5, 0.5, 0.1797], ["N", 0.6667, 0.8333, 0.1797], ["N", 0.5, 0.0, 0.1797], ["N", 0.6667, 0.3333, 0.1797], ["N", 0.8333, 0.6667, 0.1797], ["N", 0.8333, 0.1667, 0.1797], ["Ga", 0.0, 0.5, 0.2214], ["Ga", 0.1667, 0.8333, 0.2214], ["Ga", 0.0, 0.0, 0.2214], ["Ga", 0.1667, 0.3333, 0.2214], ["Ga", 0.3333, 0.6667, 0.2214], ["Ga", 0.3333, 0.1667, 0.2214], ["Ga", 0.5, 0.5, 0.2214], ["Ga", 0.6667, 0.8333, 0.2214], ["Ga", 0.5, 0.0, 0.2214], ["Ga", 0.6667, 0.3333, 0.2214], ["Ga", 0.8333, 0.6667, 0.2214], ["Ga", 0.8333, 0.1667, 0.2214], ["N", 0.1667, 0.6667, 0.235], ["N", 0.3333, 1.0, 0.235], ["N", 0.1667, 0.1667, 0.235], ["N", 0.3333, 0.5, 0.235], ["N", 0.5, 0.8333, 0.235], ["N", 0.5, 0.3333, 0.235], ["N", 0.6667, 0.6667, 0.235], ["N", 0.8333, 1.0, 0.235], ["N", 0.6667, 0.1667, 0.235], ["N", 0.8333, 0.5, 0.235], ["N", 0.0, 0.8333, 0.235], ["N", 1.0, 0.3333, 0.235], ["H", 0.3333, 1.0, 0.2568], ["H", 0.1667, 0.1667, 0.2568], ["H", 0.3333, 0.5, 0.2568], ["H", 0.5, 0.8333, 0.2568], ["H", 0.6667, 0.6667, 0.2568], ["H", 0.6667, 0.1667, 0.2568], ["H", 0.8333, 0.5, 0.2568], ["H", 0.0, 0.8333, 0.2568], ["H", 1.0, 0.3333, 0.2568], ["O", 0.509, 0.1868, 0.806], ["O", 0.7251, 0.4166, 0.835], ["P", 0.0366, 0.2586, 0.8851], ["O", 0.9349, 0.0098, 0.6759], ["Si", 0.1823, 0.1308, 0.8538], ["O", 0.5905, 0.2793, 0.9686], ["O", 0.9523, 0.1531, 0.7985], ["P", 0.5634, 0.2479, 0.7748], ["O", 0.3855, 0.6849, 0.9632], ["O", 0.6778, 0.9551, 0.6797], ["O", 0.2152, 0.2695, 0.7653], ["O", 0.0335, 0.5841, 0.7166], ["O", 0.6276, 0.9612, 0.9232], ["Si", 0.7812, 0.8054, 0.8989], ["O", 0.6063, 0.1736, 0.8553], ["P", 0.8024, 0.0725, 0.8025], ["O", 0.2153, 0.7441, 0.6521], ["O", 0.5511, 0.5216, 0.9618], ["O", 0.5693, 0.3479, 0.8801], ["P", 0.311, 0.2102, 0.7541], ["O", 0.8135, 0.5557, 0.6758], ["P", 0.2653, 0.3516, 0.9296], ["O", 0.4859, 0.5235, 0.8734], ["O", 0.702, 0.8243, 0.8716], ["O", 0.1399, 0.0036, 0.9209], ["O", 0.3767, 0.5198, 0.7495], ["O", 0.1432, 0.7911, 0.901], ["Si", 0.7042, 0.8607, 0.7538], ["O", 0.0087, 0.8941, 0.7905], ["O", 0.9709, 0.4781, 0.8086], ["O", 0.8245, 0.1068, 0.9584], ["O", 0.1503, 0.8576, 0.9618], ["O", 0.7523, 0.7642, 0.7708], ["O", 0.3738, 0.2342, 0.6346], ["Si", 0.5737, 0.105, 0.8233], ["O", 0.9229, 0.8116, 0.889], ["O", 0.8015, 0.7855, 0.8275], ["O", 0.4875, 0.9946, 0.9604], ["O", 0.1263, 0.3993, 0.8736], ["O", 0.3221, 0.2045, 0.7236], ["Si", 0.7906, 0.9091, 0.6913], ["O", 0.855, 0.6258, 0.7985], ["P", 0.8537, 0.7035, 0.6661], ["P", 0.6695, 0.9829, 0.647], ["O", 0.2535, 0.3312, 0.9615], ["O", 0.0669, 0.9712, 0.6303], ["O", 0.8551, 0.3674, 0.9638], ["P", 0.2744, 0.6107, 0.9405], ["O", 0.1485, 0.263, 0.6368], ["Si", 0.6944, 0.5839, 0.944], ["O", 0.295, 0.1174, 0.962], ["P", 0.6913, 0.3347, 0.8642], ["O", 0.123, 0.6621, 0.7711], ["Si", 0.8195, 0.4718, 0.8057], ["Si", 0.4465, 0.5472, 0.6672], ["O", 0.6824, 0.6693, 0.9166], ["P", 0.7499, 0.9684, 0.943], ["O", 0.6826, 0.3696, 0.6374], ["Si", 0.3101, 0.8264, 0.8283], ["O", 0.2549, 0.068, 0.7706], ["O", 0.3097, 0.5069, 0.9238], ["P", 0.8104, 0.4203, 0.6575], ["O", 0.055, 0.1439, 0.8666], ["P", 0.4465, 0.3819, 0.881], ["O", 0.6705, 0.855, 0.6342], ["Si", 0.1693, 0.9901, 0.7993], ["O", 0.1451, 0.5066, 0.6792], ["P", 0.2275, 0.6176, 0.6545], ["Si", 0.8541, 0.7679, 0.7957], ["Si", 0.0567, 0.9809, 0.664], ["O", 0.8919, 0.1895, 0.8949], ["Si", 0.2159, 0.4139, 0.7575], ["O", 0.4227, 0.9796, 0.9083], ["O", 0.7593, 0.7489, 0.6826], ["O", 0.2982, 0.6596, 0.7175], ["O", 0.7985, 0.9252, 0.7255], ["O", 0.8349, 0.7069, 0.6345], ["O", 0.5463, 0.7301, 0.8271], ["O", 0.1647, 0.4611, 0.7861], ["O", 0.3865, 0.3381, 0.914], ["O", 0.2293, 0.6616, 0.8186], ["O", 0.1301, 0.5415, 0.9525], ["P", 0.1218, 0.573, 0.794], ["O", 0.727, 0.1582, 0.8088], ["O", 0.316, 0.7156, 0.9156], ["O", 0.4623, 0.3098, 0.7692], ["O", 0.5066, 0.6162, 0.6989], ["O", 0.3325, 0.2622, 0.863], ["O", 0.4733, 0.9397, 0.8209], ["O", 0.7168, 0.9767, 0.7771], ["O", 0.1857, 0.1134, 0.8203], ["O", 0.7218, 0.4648, 0.9296], ["O", 0.1272, 0.2517, 0.9155], ["O", 0.8314, 0.6825, 0.9628], ["O", 0.123, 0.414, 0.7299], ["O", 0.7545, 0.9794, 0.8309], ["P", 0.686, 0.8166, 0.8384], ["O", 0.224, 0.8968, 0.8154], ["Si", 0.7159, 0.3344, 0.946], ["O", 0.1714, 0.9906, 0.8674], ["O", 0.3395, 0.3871, 0.6754], ["O", 0.9434, 0.4976, 0.6387], ["O", 0.1898, 0.5327, 0.6262], ["O", 0.3205, 0.8178, 0.8626], ["Si", 0.2655, 0.2488, 0.6553], ["P", 0.5425, 0.0368, 0.9305], ["P", 0.1389, 0.5454, 0.7122], ["O", 0.8046, 0.3235, 0.6791], ["O", 0.0047, 0.8167, 0.6751], ["O", 0.3814, 0.6508, 0.6589], ["O", 0.8344, 0.9414, 0.9205], ["O", 0.7982, 0.1186, 0.6372], ["O", 0.5588, 0.1466, 0.7546], ["O", 0.0301, 0.0041, 0.9652], ["P", 0.1537, 0.9939, 0.9535], ["O", 0.6808, 0.8453, 0.9631], ["O", 0.8122, 0.3817, 0.8824], ["O", 0.6424, 0.191, 0.9245], ["O", 0.7128, 0.3771, 0.7803], ["Si", 0.2995, 0.824, 0.8958], ["Si", 0.087, 0.8958, 0.8941], ["Si", 0.4343, 0.6438, 0.7261], ["O", 0.5326, 0.5521, 0.6393], ["O", 0.1974, 0.1094, 0.6756], ["O", 0.5458, 0.7805, 0.7431], ["O", 0.5354, 0.9843, 0.6391]]}, "structure_after_r2scan": {"lattice_angstrom": [[9.567, 5.524, 0.0], [-9.567, 5.524, 0.0], [0.0, 0.0, 46.926]], "sites_fractional": [["Ga", 0.9975, 0.5023, 0.5985], ["Ga", 0.1685, 0.8314, 0.5997], ["Ga", 0.0069, 0.9983, 0.5956], ["Ga", 0.1601, 0.327, 0.5986], ["Ga", 0.322, 0.6533, 0.594], ["Ga", 0.3346, 0.1795, 0.5984], ["Ga", 0.4937, 0.4926, 0.6033], ["Ga", 0.6647, 0.8277, 0.5965], ["Ga", 0.5014, 0.9991, 0.5995], ["Ga", 0.6699, 0.3382, 0.598], ["Ga", 0.8321, 0.6676, 0.5962], ["Ga", 0.8336, 0.1639, 0.5977], ["N", 0.1617, 0.6677, 0.5828], ["N", 0.3346, 0.0042, 0.5882], ["N", 0.1672, 0.1673, 0.5822], ["N", 0.3317, 0.4909, 0.5844], ["N", 0.4933, 0.8279, 0.585], ["N", 0.5069, 0.3381, 0.584], ["N", 0.6617, 0.6613, 0.5846], ["N", 0.8364, 0.998, 0.5841], ["N", 0.666, 0.1666, 0.5851], ["N", 0.8334, 0.5023, 0.5833], ["N", 0.0031, 0.8281, 0.5833], ["N", 0.9962, 0.3341, 0.5853], ["Ga", 0.1648, 0.667, 0.542], ["Ga", 0.3332, 0.0009, 0.5439], ["Ga", 0.1673, 0.1674, 0.5419], ["Ga", 0.3341, 0.4971, 0.543], ["Ga", 0.4993, 0.8331, 0.5427], ["Ga", 0.5016, 0.3354, 0.5431], ["Ga", 0.6649, 0.6645, 0.5431], ["Ga", 0.8344, 0.0001, 0.5425], ["Ga", 0.6666, 0.1674, 0.5431], ["Ga", 0.8332, 0.5002, 0.5424], ["Ga", 0.0007, 0.8321, 0.5423], ["Ga", 1.0, 0.3338, 0.5432], ["N", 0.0, 0.5, 0.5289], ["N", 0.1667, 0.8333, 0.5289], ["N", 0.0, 0.0, 0.5289], ["N", 0.1667, 0.3333, 0.5289], ["N", 0.3333, 0.6667, 0.5289], ["N", 0.3333, 0.1667, 0.5289], ["N", 0.5, 0.5, 0.5289], ["N", 0.6667, 0.8333, 0.5289], ["N", 0.5, 0.0, 0.5289], ["N", 0.6667, 0.3333, 0.5289], ["N", 0.8333, 0.6667, 0.5289], ["N", 0.8333, 0.1667, 0.5289], ["Ga", 0.0, 0.5, 0.4872], ["Ga", 0.1667, 0.8333, 0.4872], ["Ga", 0.0, 0.0, 0.4872], ["Ga", 0.1667, 0.3333, 0.4872], ["Ga", 0.3333, 0.6667, 0.4872], ["Ga", 0.3333, 0.1667, 0.4872], ["Ga", 0.5, 0.5, 0.4872], ["Ga", 0.6667, 0.8333, 0.4872], ["Ga", 0.5, 0.0, 0.4872], ["Ga", 0.6667, 0.3333, 0.4872], ["Ga", 0.8333, 0.6667, 0.4872], ["Ga", 0.8333, 0.1667, 0.4872], ["N", 0.1667, 0.6667, 0.4736], ["N", 0.3333, 1.0, 0.4736], ["N", 0.1667, 0.1667, 0.4736], ["N", 0.3333, 0.5, 0.4736], ["N", 0.5, 0.8333, 0.4736], ["N", 0.5, 0.3333, 0.4736], ["N", 0.6667, 0.6667, 0.4736], ["N", 0.8333, 1.0, 0.4736], ["N", 0.6667, 0.1667, 0.4736], ["N", 0.8333, 0.5, 0.4736], ["N", 0.0, 0.8333, 0.4736], ["N", 1.0, 0.3333, 0.4736], ["Ga", 0.1667, 0.6667, 0.4319], ["Ga", 0.3333, 1.0, 0.4319], ["Ga", 0.1667, 0.1667, 0.4319], ["Ga", 0.3333, 0.5, 0.4319], ["Ga", 0.5, 0.8333, 0.4319], ["Ga", 0.5, 0.3333, 0.4319], ["Ga", 0.6667, 0.6667, 0.4319], ["Ga", 0.8333, 1.0, 0.4319], ["Ga", 0.6667, 0.1667, 0.4319], ["Ga", 0.8333, 0.5, 0.4319], ["Ga", 0.0, 0.8333, 0.4319], ["Ga", 1.0, 0.3333, 0.4319], ["N", 0.0, 0.5, 0.4182], ["N", 0.1667, 0.8333, 0.4182], ["N", 0.0, 0.0, 0.4182], ["N", 0.1667, 0.3333, 0.4182], ["N", 0.3333, 0.6667, 0.4182], ["N", 0.3333, 0.1667, 0.4182], ["N", 0.5, 0.5, 0.4182], ["N", 0.6667, 0.8333, 0.4182], ["N", 0.5, 0.0, 0.4182], ["N", 0.6667, 0.3333, 0.4182], ["N", 0.8333, 0.6667, 0.4182], ["N", 0.8333, 0.1667, 0.4182], ["Ga", 0.0, 0.5, 0.3765], ["Ga", 0.1667, 0.8333, 0.3765], ["Ga", 0.0, 0.0, 0.3765], ["Ga", 0.1667, 0.3333, 0.3765], ["Ga", 0.3333, 0.6667, 0.3765], ["Ga", 0.3333, 0.1667, 0.3765], ["Ga", 0.5, 0.5, 0.3765], ["Ga", 0.6667, 0.8333, 0.3765], ["Ga", 0.5, 0.0, 0.3765], ["Ga", 0.6667, 0.3333, 0.3765], ["Ga", 0.8333, 0.6667, 0.3765], ["Ga", 0.8333, 0.1667, 0.3765], ["N", 0.1667, 0.6667, 0.3629], ["N", 0.3333, 1.0, 0.3629], ["N", 0.1667, 0.1667, 0.3629], ["N", 0.3333, 0.5, 0.3629], ["N", 0.5, 0.8333, 0.3629], ["N", 0.5, 0.3333, 0.3629], ["N", 0.6667, 0.6667, 0.3629], ["N", 0.8333, 1.0, 0.3629], ["N", 0.6667, 0.1667, 0.3629], ["N", 0.8333, 0.5, 0.3629], ["N", 0.0, 0.8333, 0.3629], ["N", 1.0, 0.3333, 0.3629], ["H", 0.3333, 1.0, 0.3412], ["H", 0.1667, 0.1667, 0.3412], ["H", 0.3333, 0.5, 0.3412], ["H", 0.5, 0.8333, 0.3412], ["H", 0.6667, 0.6667, 0.3412], ["H", 0.6667, 0.1667, 0.3412], ["H", 0.8333, 0.5, 0.3412], ["H", 0.0, 0.8333, 0.3412], ["H", 1.0, 0.3333, 0.3412], ["Ga", 0.9853, 0.4866, 0.9914], ["Ga", 0.1639, 0.8325, 0.0006], ["Ga", 0.0005, 0.0005, 0.0044], ["Ga", 0.1745, 0.3334, 0.9995], ["Ga", 0.3337, 0.6692, 0.0004], ["Ga", 0.3374, 0.1693, 0.0008], ["Ga", 0.507, 0.5042, 0.9982], ["Ga", 0.6672, 0.8336, 0.0025], ["Ga", 0.4999, 0.0033, 0.001], ["Ga", 0.6627, 0.3333, 0.0034], ["Ga", 0.8337, 0.6694, 0.0009], ["Ga", 0.8328, 0.166, 0.9983], ["N", 0.1593, 0.6609, 0.0106], ["N", 0.3332, 0.9993, 0.0141], ["N", 0.1698, 0.1696, 0.0148], ["N", 0.3372, 0.5031, 0.0123], ["N", 0.4996, 0.8361, 0.0138], ["N", 0.4944, 0.3366, 0.0154], ["N", 0.6671, 0.6692, 0.0149], ["N", 0.8338, 0.0025, 0.0145], ["N", 0.6693, 0.1649, 0.014], ["N", 0.8349, 0.5014, 0.0133], ["N", 0.0003, 0.8327, 0.0153], ["N", 0.0036, 0.3331, 0.0097], ["Ga", 0.1641, 0.6647, 0.0537], ["Ga", 0.3332, 0.9999, 0.0555], ["Ga", 0.1681, 0.1681, 0.0559], ["Ga", 0.3348, 0.5002, 0.0546], ["Ga", 0.4997, 0.8338, 0.0555], ["Ga", 0.4986, 0.3342, 0.056], ["Ga", 0.6665, 0.6661, 0.0557], ["Ga", 0.8332, 0.0008, 0.0559], ["Ga", 0.6673, 0.1659, 0.0555], ["Ga", 0.8352, 0.5011, 0.0547], ["Ga", 0.9997, 0.8323, 0.0562], ["Ga", 0.0007, 0.3344, 0.0536], ["N", 0.0, 0.5, 0.069], ["N", 0.1667, 0.8333, 0.069], ["N", 0.0, 0.0, 0.069], ["N", 0.1667, 0.3333, 0.069], ["N", 0.3333, 0.6667, 0.069], ["N", 0.3333, 0.1667, 0.069], ["N", 0.5, 0.5, 0.069], ["N", 0.6667, 0.8333, 0.069], ["N", 0.5, 0.0, 0.069], ["N", 0.6667, 0.3333, 0.069], ["N", 0.8333, 0.6667, 0.069], ["N", 0.8333, 0.1667, 0.069], ["Ga", 0.0, 0.5, 0.1107], ["Ga", 0.1667, 0.8333, 0.1107], ["Ga", 0.0, 0.0, 0.1107], ["Ga", 0.1667, 0.3333, 0.1107], ["Ga", 0.3333, 0.6667, 0.1107], ["Ga", 0.3333, 0.1667, 0.1107], ["Ga", 0.5, 0.5, 0.1107], ["Ga", 0.6667, 0.8333, 0.1107], ["Ga", 0.5, 0.0, 0.1107], ["Ga", 0.6667, 0.3333, 0.1107], ["Ga", 0.8333, 0.6667, 0.1107], ["Ga", 0.8333, 0.1667, 0.1107], ["N", 0.1667, 0.6667, 0.1243], ["N", 0.3333, 1.0, 0.1243], ["N", 0.1667, 0.1667, 0.1243], ["N", 0.3333, 0.5, 0.1243], ["N", 0.5, 0.8333, 0.1243], ["N", 0.5, 0.3333, 0.1243], ["N", 0.6667, 0.6667, 0.1243], ["N", 0.8333, 1.0, 0.1243], ["N", 0.6667, 0.1667, 0.1243], ["N", 0.8333, 0.5, 0.1243], ["N", 0.0, 0.8333, 0.1243], ["N", 1.0, 0.3333, 0.1243], ["Ga", 0.1667, 0.6667, 0.166], ["Ga", 0.3333, 1.0, 0.166], ["Ga", 0.1667, 0.1667, 0.166], ["Ga", 0.3333, 0.5, 0.166], ["Ga", 0.5, 0.8333, 0.166], ["Ga", 0.5, 0.3333, 0.166], ["Ga", 0.6667, 0.6667, 0.166], ["Ga", 0.8333, 1.0, 0.166], ["Ga", 0.6667, 0.1667, 0.166], ["Ga", 0.8333, 0.5, 0.166], ["Ga", 0.0, 0.8333, 0.166], ["Ga", 1.0, 0.3333, 0.166], ["N", 0.0, 0.5, 0.1797], ["N", 0.1667, 0.8333, 0.1797], ["N", 0.0, 0.0, 0.1797], ["N", 0.1667, 0.3333, 0.1797], ["N", 0.3333, 0.6667, 0.1797], ["N", 0.3333, 0.1667, 0.1797], ["N", 0.5, 0.5, 0.1797], ["N", 0.6667, 0.8333, 0.1797], ["N", 0.5, 0.0, 0.1797], ["N", 0.6667, 0.3333, 0.1797], ["N", 0.8333, 0.6667, 0.1797], ["N", 0.8333, 0.1667, 0.1797], ["Ga", 0.0, 0.5, 0.2214], ["Ga", 0.1667, 0.8333, 0.2214], ["Ga", 0.0, 0.0, 0.2214], ["Ga", 0.1667, 0.3333, 0.2214], ["Ga", 0.3333, 0.6667, 0.2214], ["Ga", 0.3333, 0.1667, 0.2214], ["Ga", 0.5, 0.5, 0.2214], ["Ga", 0.6667, 0.8333, 0.2214], ["Ga", 0.5, 0.0, 0.2214], ["Ga", 0.6667, 0.3333, 0.2214], ["Ga", 0.8333, 0.6667, 0.2214], ["Ga", 0.8333, 0.1667, 0.2214], ["N", 0.1667, 0.6667, 0.235], ["N", 0.3333, 1.0, 0.235], ["N", 0.1667, 0.1667, 0.235], ["N", 0.3333, 0.5, 0.235], ["N", 0.5, 0.8333, 0.235], ["N", 0.5, 0.3333, 0.235], ["N", 0.6667, 0.6667, 0.235], ["N", 0.8333, 1.0, 0.235], ["N", 0.6667, 0.1667, 0.235], ["N", 0.8333, 0.5, 0.235], ["N", 0.0, 0.8333, 0.235], ["N", 1.0, 0.3333, 0.235], ["H", 0.3333, 1.0, 0.2568], ["H", 0.1667, 0.1667, 0.2568], ["H", 0.3333, 0.5, 0.2568], ["H", 0.5, 0.8333, 0.2568], ["H", 0.6667, 0.6667, 0.2568], ["H", 0.6667, 0.1667, 0.2568], ["H", 0.8333, 0.5, 0.2568], ["H", 0.0, 0.8333, 0.2568], ["H", 1.0, 0.3333, 0.2568], ["O", 0.4915, 0.1997, 0.8011], ["O", 0.6918, 0.4187, 0.8337], ["P", 0.008, 0.2639, 0.8851], ["O", 0.9438, 0.0282, 0.6757], ["Si", 0.1696, 0.1575, 0.8525], ["O", 0.5855, 0.2855, 0.9684], ["O", 0.9469, 0.1889, 0.8034], ["P", 0.549, 0.278, 0.7714], ["O", 0.371, 0.6937, 0.961], ["O", 0.6859, 0.9743, 0.6799], ["O", 0.2001, 0.3055, 0.7634], ["O", 0.0462, 0.6481, 0.7176], ["O", 0.6179, 0.9606, 0.9237], ["Si", 0.7842, 0.8223, 0.8978], ["O", 0.576, 0.1725, 0.8511], ["P", 0.7967, 0.099, 0.8038], ["O", 0.2199, 0.7817, 0.6405], ["O", 0.5478, 0.5308, 0.9602], ["O", 0.5291, 0.3321, 0.8778], ["P", 0.2945, 0.2427, 0.7529], ["O", 0.8245, 0.5768, 0.6747], ["P", 0.2396, 0.3522, 0.9286], ["O", 0.4911, 0.5432, 0.8769], ["O", 0.7016, 0.8437, 0.8712], ["O", 0.1387, 0.0151, 0.9213], ["O", 0.3682, 0.5597, 0.7496], ["O", 0.1395, 0.8108, 0.8964], ["Si", 0.709, 0.8838, 0.7534], ["O", 0.0016, 0.9055, 0.786], ["O", 0.9462, 0.4922, 0.8082], ["O", 0.8138, 0.108, 0.9589], ["O", 0.1494, 0.8627, 0.9611], ["O", 0.7406, 0.7736, 0.7698], ["O", 0.3696, 0.2942, 0.6307], ["Si", 0.5533, 0.1149, 0.8183], ["O", 0.9295, 0.8453, 0.8854], ["O", 0.8173, 0.8464, 0.8253], ["O", 0.4808, 1.0, 0.9606], ["O", 0.0932, 0.4078, 0.8749], ["O", 0.3043, 0.2373, 0.7224], ["Si", 0.7993, 0.929, 0.6913], ["O", 0.8323, 0.6454, 0.8039], ["P", 0.8607, 0.7248, 0.6658], ["P", 0.6747, 0.998, 0.647], ["O", 0.2352, 0.33, 0.9602], ["O", 0.0815, 0.9876, 0.6298], ["O", 0.8486, 0.3713, 0.963], ["P", 0.2578, 0.6166, 0.9389], ["O", 0.1234, 0.2695, 0.6357], ["Si", 0.6931, 0.5894, 0.9428], ["O", 0.2905, 0.1232, 0.9624], ["P", 0.6576, 0.3303, 0.8621], ["O", 0.0891, 0.6895, 0.7729], ["Si", 0.7954, 0.4882, 0.8061], ["Si", 0.4381, 0.5836, 0.6667], ["O", 0.6972, 0.6828, 0.9152], ["P", 0.742, 0.9705, 0.9433], ["O", 0.6915, 0.3857, 0.6369], ["Si", 0.2964, 0.8454, 0.8265], ["O", 0.2394, 0.1005, 0.7693], ["O", 0.2911, 0.5091, 0.923], ["P", 0.8233, 0.4434, 0.6562], ["O", 0.0365, 0.1574, 0.866], ["P", 0.4272, 0.3937, 0.8802], ["O", 0.6772, 0.8707, 0.6347], ["Si", 0.1558, 0.0111, 0.7975], ["O", 0.1431, 0.5747, 0.6775], ["P", 0.2348, 0.6602, 0.6511], ["Si", 0.8468, 0.7904, 0.795], ["Si", 0.0675, 0.0039, 0.6631], ["O", 0.8617, 0.1861, 0.8938], ["Si", 0.2053, 0.4524, 0.7553], ["O", 0.4162, 0.9829, 0.9084], ["O", 0.7662, 0.7674, 0.6831], ["O", 0.3056, 0.7095, 0.7169], ["O", 0.807, 0.9455, 0.7255], ["O", 0.8371, 0.727, 0.6343], ["O", 0.5514, 0.7476, 0.8263], ["O", 0.1418, 0.4903, 0.7831], ["O", 0.3533, 0.3323, 0.9113], ["O", 0.2051, 0.679, 0.8181], ["O", 0.1147, 0.5485, 0.9513], ["P", 0.0945, 0.5951, 0.7937], ["O", 0.7088, 0.1753, 0.8044], ["O", 0.2922, 0.7134, 0.9126], ["O", 0.4458, 0.3399, 0.7681], ["O", 0.5001, 0.6442, 0.6989], ["O", 0.3114, 0.3072, 0.858], ["O", 0.4552, 0.9493, 0.8149], ["O", 0.7346, 0.0008, 0.7774], ["O", 0.1597, 0.1259, 0.8192], ["O", 0.7109, 0.4645, 0.9282], ["O", 0.0971, 0.2563, 0.9157], ["O", 0.8286, 0.6794, 0.9625], ["O", 0.1234, 0.4639, 0.7266], ["O", 0.7311, 0.0069, 0.8321], ["P", 0.6865, 0.8465, 0.8382], ["O", 0.2143, 0.9234, 0.8149], ["Si", 0.7089, 0.3378, 0.9455], ["O", 0.1861, 0.0354, 0.8682], ["O", 0.3166, 0.4246, 0.6731], ["O", 0.9525, 0.5238, 0.6363], ["O", 0.2078, 0.5549, 0.6275], ["O", 0.3255, 0.8423, 0.8604], ["Si", 0.2534, 0.2823, 0.6539], ["P", 0.5356, 0.0393, 0.9308], ["P", 0.1452, 0.6032, 0.7112], ["O", 0.8272, 0.3517, 0.6779], ["O", 0.0128, 0.8383, 0.6745], ["O", 0.3861, 0.7036, 0.6607], ["O", 0.8312, 0.9522, 0.9205], ["O", 0.8021, 0.1336, 0.637], ["O", 0.55, 0.1908, 0.7485], ["O", 0.0242, 0.0038, 0.9654], ["P", 0.1507, 0.9989, 0.9537], ["O", 0.6762, 0.8454, 0.9628], ["O", 0.7787, 0.3746, 0.8798], ["O", 0.6353, 0.1928, 0.9244], ["O", 0.6957, 0.4074, 0.7788], ["Si", 0.2937, 0.8347, 0.8936], ["Si", 0.0925, 0.9246, 0.8922], ["Si", 0.4347, 0.6826, 0.7259], ["O", 0.5226, 0.5847, 0.6391], ["O", 0.2083, 0.1409, 0.6728], ["O", 0.5513, 0.8177, 0.7425], ["O", 0.5397, 0.9974, 0.6393]]}, "definitions": "The barrier for holes is the channel's valence edge less the insulator's, and that for electrons is the insulator's conduction edge less the channel's. By our own rule, the glass's valence edge passes over one filled level for every 20 anions, which in oxides usually puts it 0.2 to 0.7 eV under the highest, and with nitrogen can put it further. Its conduction edge passes over up to as many empty levels that are spread over fewer than ten atoms.", "run_times": ["r²SCAN and HSE06 on the channel's crystal (4 atoms): 11 s on 16 vCPUs (Intel Xeon).", "melt, quench and vibrations of the glass with PET-MAD, 6 runs (117 atoms): 1,514 to 3,008 s each on 4 vCPUs (AMD EPYC, Intel Xeon).", "r²SCAN relaxation of the glass in the DFT code, 6 runs (117 atoms): 183 to 1,057 s each on 16 vCPUs (AMD EPYC).", "levels of the glass in the DFT code, once with HSE06 and twice with dielectric-dependent PBE0, 6 runs (117 atoms): 254 to 480 s each on 16 vCPUs (AMD EPYC).", "melt and quench of the insulator on the channel with PET-MAD, 10 runs (294 atoms): 775 to 1,729 s each on 16 vCPUs (AMD EPYC, Intel Xeon).", "r²SCAN relaxation of the stack in the DFT code, 10 runs (384 atoms): 437 to 1,149 s each on 16 vCPUs (AMD EPYC, Intel Xeon)."]}